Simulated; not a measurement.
{"formula": "Nb3B3C", "space_group": "Cmcm", "property": "dilute substitutional solute", "of": {"solute": "Al"}, "method": {"name": "r²SCAN supercell, relaxed in a fixed cell and corrected for its strain", "program": "dft", "known_error": "In pure non-magnetic metals, plain r²SCAN missed 22 measured heats of solution by 0.13 eV on average and up to 0.5, 32 changes of volume by 0.6 Å³ and up to 3.8, with transition metals' the worst, and 18 bindings with a vacancy by 0.07 eV and up to 0.2, and all three heats at saturation were 0.3 to 0.7 eV too high; no compound was checked."}, "notes": ["One atom of Al took the place of one of Nb or B or C in a supercell of 126 atoms that repeats every 9.4 Å, and the atoms were relaxed in the fixed cell. Each of seven unlike sites was calculated.", "An element's sites are numbered in the order in which the structure lists them."], "structure": {"cell": {"a": 3.265, "b": 28.697, "c": 3.131}, "sites": [["Nb", "4c", 0, 0.0468, 0.25], ["Nb", "4c", 0, 0.7126, 0.25], ["Nb", "4c", 0, 0.862, 0.25], ["B", "4c", 0, 0.421, 0.25], ["B", "4c", 0, 0.4845, 0.25], ["B", "4c", 0, 0.6124, 0.25], ["C", "4c", 0, 0.7877, 0.25]], "relaxed_in": "r²SCAN", "starting_structure": "a measured one from the Crystallography Open Database"}, "values": {"replaces": "Nb", "site": ["Nb", "4c", 0, 0.7126, 0.25], "heat_of_solution_from_its_element_eV": 0.94, "chemical_potential_of_the_replaced_atom_for_that_heat_from_its_element_eV": -1.38, "heat_of_solution_at_saturation_eV": 1.32, "change_of_volume_Å3_per_solute_atom": -1.9}, "ground_state": {"method": "r²SCAN", "program": "dft", "energy_above_hull_meV_per_atom": 2, "magnetic_order": "none"}, "notes_on_the_results": {"notes": ["Its heat of solution on Nb2 is 0.94 eV, counted from fcc Al (space group Fm-3m). That is for the growth of the host that favours the solute most, with a chemical potential, counted from the element at 0 K, of −1.38 eV for Nb, in equilibrium with elemental C, solid Nb₂B₃ from the Materials Project and solid Nb₇B₆C₃ from the Materials Project. The heat would be 1.30 eV on Nb3, 1.46 eV on Nb1, 2.00 eV on B3, 3.03 eV on B1, 3.18 eV on B2 and 4.68 eV on C, in the growth that favours each. So those differences needn't be site preferences. The Al prefers the site of Nb2 to that of B3 by 1.18 eV where the host is grown poorest in Nb, and the site of Nb2 to that of B3 by 0.88 eV where it is poorest in B or C. At saturation the heat on Nb2 is 1.32 eV, with chemical potentials, counted from the elements at 0 K, of −0.39 eV for Al and −1.38 eV for Nb, in equilibrium with elemental C, solid Nb₂B₃ from the Materials Project, solid Nb₇B₆C₃ from the Materials Project and solid Al₄C₃ from the Materials Project. The higher the heat at saturation, the less dissolves.", "With the Al on Nb2, relaxing moves the nearest atoms: 5 C by 0.04 Å inwards. The Al ends 0.03 Å off the site, and as nearest neighbours has 5 C at 2.07 to 2.22 Å. By the cell's stress and the host's bulk modulus, each atom of Al would shrink the crystal by 1.9 Å³, or 18% of a mean atom's volume. This state has no moments, and no run started with one on the solute.", "On Nb3 the Al would change the volume by −2.1 Å³, and has 1 C at 2.06 Å and 6 B at 2.37 Å. On Nb1 it would change the volume by −1.9 Å³, and has 12 B at 2.41 Å. On B3 it would change the volume by +9.4 Å³, and has 2 B at 2.07 Å and 4 Nb at 2.45 Å. On B1 it would change the volume by +10.3 Å³, and has 3 B at 2.01 to 2.04 Å. On C it would change the volume by +12.2 Å³, and has 6 Nb at 2.32 to 2.47 Å.", "No site between the atoms was calculated. Each cell was relaxed again after the Al had been pushed 0.3 Å off its place, so that no symmetry could hold it. That gained no more than 0.02 eV. A lower form may still have been missed. Zero-point motion and the entropy of vibrations are left out."]}, "run_times": {"this_property": ["Choice of a supercell, 2 runs: 1 to 2 s each on 16 vCPUs (Intel Xeon).", "r²SCAN single point, 17 runs: from 36 s (14 atoms, 1,080 k-points) to 4.0 min (126 atoms, 120 k-points) on 16 vCPUs (AMD EPYC), summing to 37 min.", "r²SCAN relaxation in a fixed cell, 21 runs (126 atoms, 15 k-points): from 56 s (5 steps) to 2.5 min (6 steps) on 16 vCPUs (AMD EPYC), summing to 32 min.", "Together these used 18 vCPU-hours.", "Its runs, timed or not, include those on the perfect crystal, but not any shared ones behind its elements' energies and its competing phases."]}}